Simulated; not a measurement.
{"material": "amorphous Ta₂₇Te₇₃ oxide", "nominal_atomic_percent": {"O": 68.1, "Ta": 8.61, "Te": 23.29}, "how_its_cells_were_made": "The learned potential PET-MAD-S 1.6 cooled 6 melts of about 98 atoms (starting temperature 3600 to 4200 K) at 79 to 91 K/ps, with its pressure corrected to DFT's, to 45% of their starting temperature, and then to 300 K in a few ps. VASP, in r²SCAN+rVV10 without spin, then relaxed each glass's atoms and volume at 0 K. Springs kept the hot anions from pairing. So fast a quench leaves more disorder than a real glass has, and the composition may really crystallise or unmix.", "cells": 6, "density": {"method": "The volume that VASP's r²SCAN+rVV10 gave after the learned potential's quench.", "known_error": "It was 4% from the measured density (root mean square) in 45 oxide glasses and dense films.", "g_per_cm3": 6.1}, "thermal_conductivity": {"method": "Calculated by the harmonic theory of Allen and Feldman, in r²SCAN+rVV10 without spin, by our plane-wave PAW DFT code. That relaxed each cell's atoms again at its volume, to 0.003 eV/Å, and found its force constants by perturbation theory, at 500 eV and Γ. They were interpolated to 4×4×4 wavevectors, with the long-ranged forces of the Born charges. A mode's diffusivity sums its couplings to the others by the heat flux, and we gave that sum's delta function a Gaussian's standard deviation of 0.97 to 1 meV, which is four spacings of the lower half of the modes. The modes have Bose–Einstein statistics, and the structure is frozen at every temperature. Anharmonicity, the long free paths of sound waves, any electrons' heat and a film's interfaces are left out.", "known_error": "It usually reads low, and it failed its check on films. For about 55 bulk oxide glasses at room temperature, it gave a median 0.8 of the measured value, and 0.65 to 1.1 for eight in ten. About a quarter of those were measured as diffusivities, which we multiplied by our own heat capacities. For 19 oxide and nitride films the median was 0.8 too, but that range was 0.5 to 1.6, and it predicted the changes between one laboratory's films no better than assuming none. In–Zn and In–Ga–Zn oxides read 0.45 to 0.75, and no oxide of Hf or Zr could be checked. Other temperatures are nearly unchecked, and the cold values can be much lower still, as Si₃N₄'s was at 100 K.", "numerical_tests": "In tests on three to fourteen oxide cells each, other k-points, a higher cutoff or HSE06 moved the value at 300 K by under 2%. Twice the atoms moved Al₂O₃'s by 2%, and SiO₂'s by −1 ± 8%. VASP's force constants, with our own sum, agreed within 3% in two cells.", "cautions": ["Some of these results are doubtful; see the notes after them."], "at_300_k_w_per_m_k": 0.549, "its_standard_error_over_the_cells": 0.02, "by_cell_at_300_k_w_per_m_k": {"1": 0.564, "2": 0.532, "3": 0.612, "4": 0.525, "5": 0.554, "6": 0.507}, "thermal_diffusivity_at_300_k_mm2_per_s": 0.263, "by_temperature_w_per_m_k": {"100 K": 0.306, "150 K": 0.399, "200 K": 0.465, "250 K": 0.514, "300 K": 0.549, "400 K": 0.595, "500 K": 0.621, "600 K": 0.637}, "notes_on_the_results": {"cautions": ["In cells 4 and 5, some interpolated modes away from Γ are imaginary, and are left out."]}}, "minimum_thermal_conductivity": {"method": "Cahill and Pohl's formula, for comparison, with the speeds of sound from Voigt's averages of VASP's r²SCAN+rVV10 elastic constants. For those a learned potential proposed how the ions follow a strain.", "known_error": "For about 75 oxides and nitrides, the value at 300 K was a median 1.0 times the measured one, and 0.7 to 1.6 for eight in ten. Such cells' Young's moduli average about a fifth under the measured ones, so the speeds are probably a tenth low.", "longitudinal_and_transverse_speeds_km_per_s": [3.35, 1.95], "at_300_k_w_per_m_k": 0.63, "at_high_temperature_w_per_m_k": 0.66}, "thermodynamics": {"method": "Our harmonic sums over the same r²SCAN+rVV10 modes of our DFT code, at constant volume.", "known_error": "They weren't checked against measurements. They leave out anharmonicity, expansion, the glass transition and the configurational entropy.", "heat_capacity_j_per_g_k": {"100 K": 0.162, "150 K": 0.228, "200 K": 0.278, "250 K": 0.315, "300 K": 0.342, "400 K": 0.378, "500 K": 0.398, "600 K": 0.411}, "vibrational_entropy_at_300_k_j_per_k_and_mole_of_atoms": 22.8, "zero_point_energy_mev_per_atom": 64.7}, "vibrations": {"method": "Our sums over the same harmonic r²SCAN+rVV10 modes and Allen–Feldman diffusivities of our DFT code, with the cells pooled. A participation ratio is 1 where all atoms share a mode's energy equally.", "known_error": "They weren't checked against measurements. In four cells of various glasses, VASP's wavenumbers agreed within about 5 cm⁻¹ (root mean square). So small a cell describes the lowest band poorly, and overstates a localised mode's participation ratio.", "columns": ["per cent of the modes", "their mean diffusivity in mm²/s", "per cent of the conductivity at 300 K", "their mean participation ratio at Γ", "per cent of the infrared intensity at Γ, by the Born charges of every cell"], "by_wavenumber_per_cm": {"0 to 50": [4.2, 0.544, 11.3, 0.28, 0.4], "50 to 100": [10.2, 0.344, 17.2, 0.3, 1.6], "100 to 150": [9.6, 0.28, 12.9, 0.36, 2.7], "150 to 200": [10.1, 0.249, 11.7, 0.4, 4.9], "200 to 250": [8.7, 0.24, 9.3, 0.38, 6.9], "250 to 300": [8.0, 0.248, 8.5, 0.37, 9.0], "300 to 350": [6.9, 0.246, 6.8, 0.33, 7.5], "350 to 400": [6.2, 0.208, 4.9, 0.28, 5.6], "400 to 450": [6.0, 0.176, 3.7, 0.21, 6.1], "450 to 500": [4.6, 0.135, 2.0, 0.15, 5.2], "500 to 550": [3.4, 0.115, 1.2, 0.11, 6.0], "550 to 600": [3.1, 0.191, 1.6, 0.15, 12.5], "600 to 650": [4.4, 0.254, 2.7, 0.2, 12.2], "650 to 700": [4.1, 0.234, 2.1, 0.21, 9.2], "700 to 750": [3.0, 0.282, 1.6, 0.21, 4.1], "750 to 800": [3.0, 0.285, 1.5, 0.19, 2.9], "800 to 850": [2.3, 0.201, 0.7, 0.15, 2.0], "850 to 900": [1.4, 0.084, 0.2, 0.09, 0.8], "900 to 950": [0.7, 0.022, 0.0, 0.06, 0.4], "950 to 1000": [0.2, 0.006, 0.0, 0.04, 0.1]}}, "dielectric_response": {"method": "Perturbation theory in r²SCAN+rVV10 by our DFT code, on a shifted 2×2×2 mesh, with the ions' part from the harmonic modes at Γ. One soft mode can dominate that part in a cell, so these are medians over every cell.", "known_error": "These weren't themselves checked against measurements. In 356 oxide cells both constants were a median 2% above those of a method in VASP, whose static constant erred by about 25% against measured oxides. That one was 1.6 to 1.8 times too high for five of nine films with much La or Zr, and only 0.4 to 0.6 of the four highest measured constants, those of Nb₂O₅, SrTa₂O₆, LaLuO₃ and a bismuth borate.", "electronic_dielectric_constant": 4.51, "static_dielectric_constant": 26.9, "mean_born_charges_e": {"O": -2.33, "Ta": 6.47, "Te": 4.4}}, "run_times": ["r²SCAN+rVV10 relaxation, perturbation theory with a field and Allen–Feldman sums in our DFT code, 6 runs (97 to 104 atoms): 652 to 1,335 s each on 16 vCPUs (AMD EPYC, Intel Xeon)."]}